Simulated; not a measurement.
{"material": "amorphous SiO₂/largely crystalline HfO₂ with an oxide layer of 75% Gd and 25% Dy", "family": "dipole layers between amorphous silica and largely crystalline hafnia", "design": {"dopant": "Dy", "codopant": "Gd", "share": 75}, "added_cations_1e14_per_cm2": {"Dy": 1.81, "Gd": 5.44}, "method": "Learned potentials made this structure. NEP89 quenched the two films, and PET-MAD relaxed them, and then, with every mass set to 25 u, melted the middle of the stack at 5000 K, held it at 3200 K for 4.5 ps, cooled it to 1400 K in 9 ps and then to 100 K, and relaxed it. r²SCAN in VASP at 420 eV (PAW, Γ point, dipole correction) then relaxed it for up to 12 steps, towards 0.12 eV/Å. Atoms tagged 0 stayed where the potentials put them, and those tagged 2 moved as one body. A threshold shift is the vacuum step of a blank, which is the same stack with a layer of HfO₂, less this stack's. The learned potential is poor for open 4f shells, so it melted Y in place of Dy, and only the DFT relaxation tells the two apart. There Dy is trivalent, with its 4f electrons held in the core, so their levels are left out of the gap. The learned potential is poor for open 4f shells, so it melted Y in place of Gd, and only the DFT relaxation tells the two apart. There Gd is trivalent, with its 4f electrons held in the core, so their levels are left out of the gap. Our DFT code has no PAW file of Eu, Gd or Yb with 4f in the core, so VASP calculated these cells. The undoped ones are our DFT code's.", "check_against_measurements": "This method missed its check: for six elements, differences between mean shifts were 0.32 V off, where 0.25 was allowed and predicting no change gives 0.44. That supports a large change's direction, and not its size. The other quantities are unchecked. Measured with Dy alone, in other stacks: about −0.25 V from a 1 nm cap, of which an unknown share reached the interface (Van Elshocht et al., Journal of Vacuum Science and Technology B 27, 209, 2009). Measured with Gd alone, in other stacks: about −0.35 V from a cap of unknown dose, though +0.11 V without the gate's silicon overlayer (Caraveo-Frescas et al., Applied Physics Letters, 2012).", "limits": "There is no silicon channel, gate metal or fixed charge, and the layer was put at the interface by hand. The potentials have no explicit long-range electrostatics. PET-MAD's energies favour large dipoles more than r²SCAN's do, so it probably exaggerates differences between layers. The slab's free faces can set its gap. The melt's height is fixed by an assumed volume for each oxide, which the added thickness mostly repeats.", "note": "This is one small glass. Its step scatters from glass to glass by 0.6 to 1.2 V, depending on the layer, so only the mean of many is a prediction. A state's shares are of its weight inside VASP's PAW spheres, and another division would give other shares.", "caution": "Some of these results are doubtful; see the notes after them.", "zero_of_the_shifts": "The blank only adds HfO₂ to HfO₂, which should shift nothing, yet its vacuum step lies 0.26 ± 0.05 V from that of the stack with no layer, for an unknown cause. So the zero of these shifts is unsure by about that much, and those from the blank were mostly more negative than the measured ones.", "threshold_shift_of_all_cells_V": {"mean": -0.475, "standard_error": 0.069, "cells": 128, "mean_from_the_stack_with_no_layer": -0.21}, "r2SCAN": {"vacuum_step_hafnia_less_silica_eV": -0.508, "slab_gap_eV": 4.186, "highest_filled_state_shares": {"Si": 0.0, "O": 0.94, "Hf": 0.01, "Gd": 0.04, "Dy": 0.0}, "lowest_empty_state_shares": {"Si": 0.24, "O": 0.35, "Hf": 0.01, "Gd": 0.27, "Dy": 0.14}, "threshold_shift_V": -0.113, "largest_force_left_eV_per_angstrom": 0.067, "dopants": {"Dy": {"effective_coordination_number": 4.67, "oxygen_bond_angstrom": 2.238, "share_of_its_oxygens_on_Si": 1.0, "share_of_its_oxygens_on_Hf": 0.0}, "Gd": {"effective_coordination_number": 5.53, "oxygen_bond_angstrom": 2.336, "share_of_its_oxygens_on_Si": 0.67, "share_of_its_oxygens_on_Hf": 0.44}}, "Si_O_Si_bridges": 37, "oxygens_on_one_Si": 22, "O_O_bonds": 0}, "structure_from_the_learned_potentials": {"cell_angstrom": [10.5, 10.5, 30.0], "elements": "Si O O Si Si O O O O Si O O O Si O Si O Si O O O O Si O Si Si Si Si O O Si O O O Si Si Si Si O O O O Si O O O Si O O O O O O O O Si O O O O O O O O O Si O Si O Si O Si O O O Hf O O Hf O Hf Hf Hf O O Hf Hf O Hf O O O Hf O Hf O O O O O Hf Hf O O Hf O Hf O O O O O O Hf Hf O O Hf O O O O O Hf O Hf O O O Hf O Hf O O O Hf Hf O O Hf O O O O Gd O Gd O Dy O O O O Gd O O Gd O O O Gd O Dy Gd", "tags": "01111010111010101101110001110011001101001000010100111111110111100010000121221121212121122221121111212221221111211112212212112222221221121211212111111111111111111111", "positions_angstrom": [[6.169, 8.598, 8.879], [8.153, 1.866, 12.594], [10.098, 3.184, 10.071], [9.054, 0.662, 11.962], [9.354, 4.88, 14.877], [3.147, 6.063, 7.12], [4.832, 3.187, 12.247], [7.966, 6.501, 6.376], [5.678, 8.004, 10.353], [4.128, 10.296, 14.156], [0.177, 0.868, 11.991], [3.481, 0.656, 8.539], [1.963, 7.417, 11.929], [1.668, 5.991, 7.81], [0.752, 7.98, 14.28], [1.436, 3.488, 6.511], [5.702, 4.167, 16.991], [7.46, 7.51, 17.564], [7.749, 8.847, 9.07], [9.396, 6.426, 15.358], [5.046, 1.172, 10.551], [3.241, 6.89, 14.234], [9.06, 3.06, 6.856], [9.16, 4.525, 7.501], [2.323, 1.757, 8.727], [1.039, 3.706, 10.671], [6.402, 7.136, 11.591], [1.087, 6.854, 10.691], [2.502, 4.258, 5.498], [5.231, 5.897, 5.72], [8.785, 7.777, 9.83], [1.255, 3.267, 12.212], [0.892, 1.212, 9.249], [1.892, 6.64, 9.29], [2.192, 7.914, 13.516], [1.354, 1.702, 12.691], [6.396, 6.218, 6.864], [1.757, 4.035, 15.872], [6.425, 4.864, 7.801], [9.197, 1.808, 7.89], [6.774, 7.712, 13.036], [5.918, 7.503, 7.719], [6.14, 3.351, 7.224], [2.119, 2.193, 7.175], [5.834, 2.175, 8.293], [2.36, 3.076, 9.801], [3.899, 4.96, 6.147], [5.785, 5.65, 11.787], [10.445, 3.09, 5.916], [4.702, 3.563, 6.475], [8.819, 4.989, 13.341], [6.221, 7.353, 16.599], [10.269, 7.894, 10.624], [0.729, 5.294, 10.923], [2.941, 9.374, 13.515], [4.371, 1.672, 11.954], [5.312, 9.379, 14.77], [8.881, 0.795, 10.286], [7.493, 2.953, 6.341], [4.973, 0.734, 13.139], [1.814, 5.33, 16.905], [8.752, 9.724, 12.653], [6.358, 2.098, 15.74], [9.209, 6.753, 8.707], [0.376, 6.528, 6.889], [5.028, 0.92, 8.958], [7.994, 6.987, 11.016], [9.854, 1.72, 9.372], [5.696, 10.062, 8.458], [9.309, 6.097, 7.259], [1.32, 4.409, 7.87], [6.69, 3.711, 15.779], [7.361, 10.145, 22.685], [7.087, 8.56, 18.828], [2.108, 2.409, 24.45], [5.612, 3.78, 22.975], [0.331, 8.774, 18.863], [3.152, 3.93, 15.033], [3.863, 6.364, 24.078], [3.817, 0.813, 18.672], [2.111, 3.779, 22.977], [5.606, 10.105, 19.162], [9.11, 9.031, 22.978], [5.599, 1.068, 20.581], [5.614, 5.219, 24.501], [7.45, 2.072, 20.347], [0.275, 7.439, 20.381], [7.36, 7.619, 22.493], [0.363, 6.366, 24.078], [0.358, 7.618, 22.493], [9.111, 7.66, 24.451], [5.609, 8.764, 20.865], [2.148, 9.924, 19.059], [5.613, 10.469, 24.5], [2.066, 4.866, 18.98], [3.474, 0.606, 15.425], [8.84, 8.254, 17.147], [9.144, 3.471, 20.88], [2.108, 7.659, 24.453], [2.124, 0.948, 20.561], [2.11, 9.03, 22.979], [7.363, 6.365, 24.077], [3.856, 7.618, 22.494], [9.257, 0.999, 20.3], [0.361, 1.116, 24.075], [0.361, 10.143, 22.687], [0.45, 2.116, 20.315], [9.074, 6.16, 20.708], [0.598, 0.766, 18.525], [9.061, 8.719, 20.8], [0.357, 2.367, 22.491], [5.722, 6.226, 20.44], [8.293, 4.034, 15.854], [9.142, 4.753, 19.274], [7.403, 7.401, 20.487], [9.111, 10.469, 24.501], [3.855, 2.367, 22.492], [5.555, 4.704, 19.02], [0.363, 4.895, 22.688], [2.112, 10.468, 24.502], [2.132, 8.743, 20.769], [5.608, 2.41, 24.446], [3.891, 5.969, 18.76], [3.901, 7.324, 20.349], [2.114, 5.217, 24.503], [3.862, 1.116, 24.076], [9.108, 2.41, 24.447], [3.862, 4.894, 22.688], [5.609, 7.66, 24.449], [9.112, 3.781, 22.975], [0.169, 6.146, 18.695], [7.362, 1.117, 24.074], [3.86, 10.143, 22.688], [2.017, 9.198, 16.962], [3.826, 3.457, 18.74], [5.611, 9.031, 22.977], [3.818, 2.154, 20.363], [7.357, 2.37, 22.491], [5.505, 3.566, 20.753], [9.251, 10.208, 18.557], [9.112, 5.219, 24.501], [2.052, 6.259, 20.452], [7.362, 4.896, 22.685], [0.311, 3.607, 18.922], [0.424, 7.401, 16.679], [1.159, 1.533, 14.245], [8.946, 7.611, 13.222], [2.156, 3.536, 20.758], [4.264, 5.04, 13.505], [1.881, 2.659, 16.772], [0.328, 4.193, 15.085], [7.632, 6.146, 18.507], [5.635, 10.125, 17.144], [7.092, 0.093, 15.662], [7.438, 3.591, 18.997], [7.376, 0.659, 18.811], [4.15, 2.249, 16.729], [6.166, 4.354, 14.376], [9.24, 0.285, 16.631], [2.795, 1.294, 12.022], [4.331, 8.44, 16.472], [3.954, 8.703, 18.837], [7.161, 3.774, 12.462], [1.055, 0.686, 16.12]]}, "structure_after_r2SCAN": {"cell_angstrom": [10.5, 10.5, 30.0], "elements": "Si O O Si Si O O O O Si O O O Si O Si O Si O O O O Si O Si Si Si Si O O Si O O O Si Si Si Si O O O O Si O O O Si O O O O O O O O Si O O O O O O O O O Si O Si O Si O Si O O O Hf O O Hf O Hf Hf Hf O O Hf Hf O Hf O O O Hf O Hf O O O O O Hf Hf O O Hf O Hf O O O O O O Hf Hf O O Hf O O O O O Hf O Hf O O O Hf O Hf O O O Hf Hf O O Hf O O O O Gd O Gd O Dy O O O O Gd O O Gd O O O Gd O Dy Gd", "tags": "01111010111010101101110001110011001101001000010100111111110111100010000121221121212121122221121111212221221111211112212212112222221221121211212111111111111111111111", "positions_angstrom": [[6.169, 8.598, 8.879], [8.117, 1.932, 12.523], [10.065, 3.197, 10.02], [9.029, 0.711, 11.965], [9.379, 4.828, 14.694], [3.147, 6.063, 7.12], [4.789, 3.27, 12.092], [7.966, 6.501, 6.376], [5.67, 8.051, 10.354], [4.105, 10.258, 13.968], [0.153, 0.911, 11.956], [3.481, 0.656, 8.539], [1.972, 7.302, 11.903], [1.668, 5.991, 7.81], [0.777, 8.074, 14.165], [1.436, 3.488, 6.511], [5.727, 4.086, 16.781], [7.475, 7.334, 17.299], [7.749, 8.847, 9.07], [9.442, 6.386, 15.145], [5.07, 1.175, 10.535], [3.27, 6.975, 14.223], [9.06, 3.06, 6.856], [9.16, 4.525, 7.501], [2.323, 1.757, 8.727], [1.004, 3.737, 10.602], [6.404, 7.172, 11.567], [1.056, 6.846, 10.662], [2.502, 4.258, 5.498], [5.231, 5.897, 5.72], [8.782, 7.783, 9.814], [1.237, 3.317, 12.136], [0.892, 1.212, 9.249], [1.892, 6.64, 9.29], [2.213, 7.941, 13.426], [1.36, 1.754, 12.6], [6.396, 6.218, 6.864], [1.786, 3.928, 15.667], [6.425, 4.864, 7.801], [9.197, 1.808, 7.89], [6.838, 7.721, 13.002], [5.918, 7.503, 7.719], [6.14, 3.351, 7.224], [2.119, 2.193, 7.175], [5.834, 2.175, 8.293], [2.341, 3.109, 9.753], [3.899, 4.96, 6.147], [5.757, 5.704, 11.707], [10.445, 3.09, 5.916], [4.702, 3.563, 6.475], [8.833, 4.946, 13.164], [6.327, 7.192, 16.221], [10.256, 7.916, 10.633], [0.62, 5.307, 10.823], [2.95, 9.385, 13.212], [4.351, 1.742, 11.884], [5.287, 9.299, 14.481], [8.876, 0.781, 10.279], [7.493, 2.953, 6.341], [4.944, 0.839, 13.092], [1.874, 5.223, 16.7], [8.71, 9.835, 12.781], [6.441, 2.026, 15.527], [9.209, 6.753, 8.707], [0.376, 6.528, 6.889], [5.028, 0.92, 8.958], [7.977, 6.981, 10.967], [9.854, 1.72, 9.372], [5.696, 10.062, 8.458], [9.309, 6.097, 7.259], [1.32, 4.409, 7.87], [6.727, 3.636, 15.585], [7.389, 9.99, 22.396], [6.926, 8.308, 18.534], [2.135, 2.254, 24.161], [5.639, 3.626, 22.686], [0.407, 8.623, 18.638], [3.153, 3.872, 14.782], [3.891, 6.209, 23.789], [3.847, 0.662, 18.428], [2.139, 3.624, 22.688], [5.629, 9.957, 18.875], [9.138, 8.876, 22.688], [5.624, 0.93, 20.289], [5.642, 5.064, 24.212], [7.487, 1.897, 20.091], [0.297, 7.266, 20.116], [7.387, 7.464, 22.204], [0.391, 6.211, 23.789], [0.386, 7.463, 22.204], [9.139, 7.505, 24.162], [5.634, 8.626, 20.604], [2.201, 9.777, 18.83], [5.641, 10.314, 24.211], [2.108, 4.713, 18.74], [3.426, 0.458, 15.265], [8.886, 8.103, 17.061], [9.171, 3.322, 20.609], [2.136, 7.504, 24.164], [2.162, 0.811, 20.308], [2.138, 8.875, 22.69], [7.391, 6.211, 23.788], [3.884, 7.463, 22.205], [9.31, 0.866, 20.054], [0.389, 0.961, 23.786], [0.389, 9.988, 22.398], [0.489, 1.975, 20.047], [9.083, 6.014, 20.436], [0.631, 0.618, 18.3], [9.055, 8.581, 20.459], [0.385, 2.212, 22.202], [5.752, 6.077, 20.199], [8.322, 3.999, 15.675], [9.159, 4.593, 19.018], [7.414, 7.248, 20.207], [9.139, 10.314, 24.212], [3.882, 2.212, 22.203], [5.589, 4.56, 18.806], [0.391, 4.74, 22.399], [2.14, 10.313, 24.212], [2.179, 8.594, 20.519], [5.636, 2.256, 24.157], [3.931, 5.823, 18.528], [3.94, 7.184, 20.085], [2.142, 5.063, 24.213], [3.889, 0.962, 23.787], [9.136, 2.256, 24.158], [3.889, 4.739, 22.398], [5.637, 7.505, 24.16], [9.139, 3.626, 22.686], [0.19, 5.984, 18.471], [7.39, 0.962, 23.785], [3.888, 9.988, 22.398], [2.063, 9.084, 16.77], [3.881, 3.32, 18.522], [5.638, 8.876, 22.688], [3.856, 2.0, 20.109], [7.384, 2.215, 22.201], [5.54, 3.416, 20.516], [9.304, 10.044, 18.354], [9.14, 5.064, 24.212], [2.08, 6.127, 20.176], [7.39, 4.741, 22.396], [0.333, 3.468, 18.669], [0.505, 7.315, 16.534], [1.219, 1.616, 14.15], [9.023, 7.599, 13.156], [2.182, 3.392, 20.489], [4.29, 5.065, 13.406], [1.938, 2.58, 16.592], [0.344, 4.146, 14.912], [7.641, 5.962, 18.24], [5.696, 10.036, 16.859], [7.156, -0.009, 15.273], [7.457, 3.409, 18.75], [7.437, 0.419, 18.636], [4.21, 2.096, 16.54], [6.195, 4.303, 14.191], [9.254, 0.107, 16.418], [2.779, 1.344, 11.888], [4.373, 8.261, 16.2], [3.979, 8.559, 18.584], [7.163, 3.834, 12.274], [1.043, 0.555, 15.946]]}, "notes_on_the_results": {"known_limit": "Where our DFT code holds a lanthanide's 4f shell in the core, it uses pslibrary's PAW files with an added f projector. That projector was set by agreement with VASP, so a repeat in VASP isn't wholly independent. "}, "run_times": ["melt and quench of 2 cells with the learned potential PET-MAD, 64 runs (164 atoms): 1,963 to 4,196 s each on 4 vCPUs (AMD EPYC, Intel Xeon).", "r²SCAN relaxation in VASP, 128 runs (164 atoms): 984 to 3,728 s each on 16 vCPUs (AMD EPYC, Intel Xeon).", "HSE06 single point in VASP, 4 runs (164 atoms): 1,331 to 1,927 s each on 16 vCPUs (AMD EPYC, Intel Xeon)."]}